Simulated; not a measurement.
{"formula": "MnS2", "space_group": "Pa-3", "property": "the elastic constants, and the bulk, shear and Young's moduli, in a hybrid", "method": {"name": "small strains in a hybrid, starting from the crystal as relaxed in B3LYP", "program": "dft", "run_in": "B3LYP", "as_run": ["The DFT code strained the relaxed crystal in B3LYP. Its stresses aren't corrected for its coarse k-mesh, since r²SCAN may not hold this insulator's state."], "in_general": "The crystal is strained slightly along each independent direction, in the hybrid that relaxed it and its own magnetic order. Each cell's atoms are relaxed on a coarse k-mesh, and r²SCAN's change of stress on a fine one corrects for that, except in a magnetic or correlated insulator, or where a strain nearly closes r²SCAN's gap. The moduli are Hill's means at 0 K. The DFT code relaxes the crystal and each strained cell's atoms, and gives the stresses. Our own scripts combine them and fit the constants."}, "caution": "Some of these results are doubtful; see the notes after them.", "values": {"bulk_modulus_in_GPa": 60, "shear_modulus_in_GPa": 34, "Young's_modulus_in_GPa": 86}, "structure": {"cell": {"a": 6.204}, "sites": [["Mn", "4a", 0, 0, 0], ["S", "8c", 0.4021, 0.4021, 0.4021]], "relaxed_in": "B3LYP", "starting_structure": "a measured one from the Crystallography Open Database"}, "notes_on_the_results": {"notes": ["The DFT code strained the relaxed crystal in B3LYP. Its stresses aren't corrected for its coarse k-mesh, since r²SCAN may not hold this insulator's state.", "Elastic constants in GPa (atoms relaxed under strains of about 1%, averaged over magnetic domains): C₁₁ = 102, C₁₂ = 38.7, C₄₄ = 35.7.", "A polycrystal, by Hill's mean: bulk modulus 59.9 GPa, shear modulus 34.1 GPa, Young's modulus 86.0 GPa, Poisson's ratio 0.26."]}, "run_times": {"this_calculation": ["B3LYP relaxation in a fixed cell for the elastic constants, 7 runs (24 atoms, 18 k-points, spin-polarised): from 11 min (4 steps) to 34 min (7 steps) on 16 vCPUs, summing to 2.6 h."]}}